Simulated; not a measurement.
{"formula": "Sn2VF8", "space_group": "C2/m", "property": "effective masses", "method": {"name": "r²SCAN+U+rVV10 without spin–orbit coupling or phonons, as the bare bands' conductivity masses, averaged over each edge's carriers at 300 K", "program": "The DFT code and BoltzTraP2 26.3.1"}, "notes": ["The layers lie in the bc plane.", "A carrier's mass is the harmonic mean over directions.", "The distance to the next band is the least at one k-point, among the states within 0.1 eV of the edge.", "A density-of-states mass is that of one band with both spins which would hold as many carriers.", "The moments are held in their order, which a real crystal may have lost at 300 K. Another order, even of nearly the same energy, can halve or double a heavy mass.", "These masses can depend strongly on the U, and with the same U two codes differed by a quarter in one of our tests. Real carriers in such a crystal may hop as small polarons, which are left out.", "Coordinates of k are in the reciprocal axes of the conventional cell.", "The remaining notes are on the crystal's structure and ground state.", "In our tests on five chlorides and bromides, the gap in r²SCAN with a U was up to 1.5 eV too narrow. We have tested no fluoride, whose gap may be several eV too narrow.", "r²SCAN+U+rVV10 can choose the wrong magnetic order, or give one to a crystal that really has none.", "A U can give moments to a compound with one d electron that really has none, as it does the metal SrVO₃, and VO₂, whose ions really pair."], "caution": "Some of these results are doubtful; see the notes after them.", "values": {"electron_mass_mₑ": 40, "electron_masses_by_direction_mₑ": {"at 15° from [10−1]": 30, "along b": 46, "at 31° from [101]": 48}, "electron_mass_within_layers_mₑ": 40, "electron_density_of_states_mass_mₑ": 20, "effective_density_of_conduction_states_at_300_K_per_cm3": 2.2e+21, "conduction_bottom_at": "zone-boundary point k = (0.5, 0.5, −0.5)", "distance_to_the_next_conduction_band_of_its_spin_eV": 0.0, "distance_to_the_conduction_bottom_of_the_other_spin_eV": 0.72, "hole_mass_mₑ": 3.6, "hole_masses_by_direction_mₑ": {"along b": 2.6, "at 29° from [101]": 2.9, "at 18° from [10−1]": 10}, "hole_mass_within_layers_mₑ": 3.6, "hole_density_of_states_mass_mₑ": 2.9, "effective_density_of_valence_states_at_300_K_per_cm3": 1.2e+20, "valence_top_at": "zone-boundary point k = (0, 0, 0.5)", "distance_to_the_next_valence_band_of_its_spin_eV": 0.52, "distance_to_the_valence_top_of_the_other_spin_eV": 0.32}, "structure": {"cell": {"a": 10.962, "b": 7.099, "c": 4.525, "beta": 110.1}, "sites": [["Sn", "4i", 0.3556, 0, 0.6488], ["V", "2a", 0, 0, 0], ["F", "4i", 0.1384, 0, 0.8814], ["F", "4i", 0.432, 0, 0.1844], ["F", "8j", 0.0824, 0.1904, 0.2946]], "relaxed_in": "r²SCAN+U+rVV10 (U = 1 eV on V)", "starting_structure": "a calculated one from the Alexandria database"}, "ground_state": {"method": "r²SCAN+U+rVV10", "program": "dft", "energy_above_hull_meV_per_atom": 101, "magnetic_order": "ferromagnetic", "kind_of_order_is_decided_in_this_method": false}, "notes_on_the_results": {"notes": ["The conduction band comes within 0.02 eV of its bottom at the zone-boundary point k = (0, 0, 0.5) too.", "HSE06 puts the conduction bottom at Γ, so the electrons' masses may differ from these.", "HSE06 puts the valence top at zone-boundary point k = (1, 0, −0.5), so the holes' masses may differ from these.", "The gap of these bands, 1.47 eV, is well under HSE06's, 2.77, but HSE06 can overstate the gaps of such compounds, so either may be the nearer.", "The remaining notes are on the crystal's structure and ground state.", "The crystal's relaxation moved far from the starting structure.", "The magnetic order is undecided, since the lowest states are too close to rank with confidence.", "The gap depends on the order: in r²SCAN+U+rVV10 and on the same k-points, another state, with opposed spins and no net moment, has a gap that is 0.09 eV wider."], "on_the_method": {"known_error": "We have no test on magnets or on bands as narrow as its electrons' and holes', whose masses depend strongly on the functional and the U, and whose real carriers often hop as small polarons."}}, "run_times": {"this_property": ["r²SCAN+U+rVV10 single point with band energies, 5 runs (11 atoms, 252 k-points, spin-polarised): from 12 s (bands at 5 k-points) to 24 s (bands at 320 k-points) on 16 vCPUs (AMD EPYC), summing to 95 s.", "BoltzTraP2, band interpolation and Boltzmann transport (11 atoms, 5 bands, 362 irreducible k-points): 5 s on 4 vCPUs (AMD EPYC).", "Together these used 26 vCPU-minutes."]}}